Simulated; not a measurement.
{"formula": "Ag6ZnSb", "space_group": "P-1", "property": "Mössbauer parameters", "of": {"nucleus": "121Sb"}, "method": {"name": "r²SCAN", "program": "dft", "known_error": "In our tests its isomer shifts missed 16 measured ones by 0.5 mm/s on average, and its quadrupole couplings missed 83 measured ones of various elements, three of them Sb's, by 10% in the median."}, "notes": ["The parameters are for atoms at rest. Velocities are for the γ ray of 37.13 keV. The coupling is eQVzz, for the ground level's tabulated quadrupole moment Q of −543 mb (Stone, IAEA, INDC(NDS)-0833, 2021).", "The isomer shift is against InSb, from the density at the nucleus by a straight line that is fitted to the measured shifts of 16 sites. In our tests that line put InSb itself at +0.47 mm/s, and not at zero. How well it ranks similar crystals hasn't been tested.", "Spin–orbit coupling is left out, which can move the gradients at and beside Sb. In our tests it moved some heavy elements' by next to nothing, and Bi's in Bi₂Se₃ by over half."], "values": {"sites": {"Sb": {"isomer_shift_mm_per_s": -1.32, "quadrupole_coupling_mm_per_s": -3.77, "Vzz_1e21_V_per_m2": 8.6, "asymmetry": 0.28, "Vzz_axis": "at 90° to its shortest bond (to Ag)"}}}, "structure": {"cell": {"a": 4.959, "b": 5.391, "c": 5.685, "alpha": 92.65, "beta": 95.12, "gamma": 96.13}, "sites": [["Ag", "2i", 0.0219, 0.4267, 0.7596], ["Ag", "2i", 0.2467, 0.946, 0.6007], ["Ag", "2i", 0.4651, 0.7483, 0.0282], ["Zn", "1a", 0, 0, 0], ["Sb", "1h", 0.5, 0.5, 0.5]], "relaxed_in": "r²SCAN", "starting_structure": "a calculated one from the Alexandria database"}, "ground_state": {"method": "r²SCAN", "program": "dft", "energy_above_hull_meV_per_atom": 105, "magnetic_order": "none"}, "notes_on_the_results": {"notes": ["By Löwdin's projections, Sb's valence shell holds 1.83 s and 3.97 p electrons, of which the p orbital along the axis of Vzz holds 1.27 electrons, and the two across it 1.35 each on average. These counts move charge from anions to cations, so they compare only between sites with like neighbours, and to about 0.03 electron. In our tests an imbalance of under 0.2 electron followed the gradient poorly. In a few test crystals an s electron was worth about −19 mm/s of shift, and a p electron +1."]}, "run_times": {"this_property": ["r²SCAN single point with electric field gradients, 2 runs (8 atoms): 43 s (1,248 k-points) and 1.7 min (2,860 k-points) on 16 vCPUs (Intel Xeon).", "r²SCAN single point (8 atoms, 600 k-points): 53 s on 16 vCPUs (Intel Xeon).", "Together these used 53 vCPU-minutes."]}}